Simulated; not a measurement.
{"formula": "Sc2MnAlC", "space_group": "P4/mmm", "property": "Bader charges", "method": {"name": "r²SCAN, with Bader's analysis of the density", "program": "our DFT code", "known_error": "In our tests on over 100 crystals, our DFT code's and VASP's mean charges of an element differed by 0.01 e in the median, and by about 0.3 e at most, in perchlorates, where our DFT code's match a calculation with all the electrons."}, "notes": ["A Bader charge is not an oxidation state: in a salt it's usually smaller, and in an alloy it also counts how the atoms share the space.", "Our own script averages the atoms' charges, and gives any maximum of the density on a bond between two like atoms of a non-metal or metalloid to those atoms.", "Electrons between the atoms, as in an electride, count as an atom's unless the density has a maximum there.", "The remaining notes are on the crystal's structure and ground state.", "r²SCAN can give a metal moments that are too large, or that the real one lacks, and can choose the wrong order."], "structure": {"cell": {"a": 4.506, "c": 3.955}, "sites": [["Sc", "2e", 0, 0.5, 0.5], ["Mn", "1a", 0, 0, 0], ["Al", "1c", 0.5, 0.5, 0], ["C", "1b", 0, 0, 0.5]], "relaxed_in": "r²SCAN", "starting_structure": "a calculated one from the Alexandria database"}, "values": {"mean_charges_e": {"Sc": 1.53, "Mn": 0.32, "Al": -1.33, "C": -2.05}, "mean_basin_volumes_Å3": {"Sc": 11.2, "Mn": 15.7, "Al": 27.9, "C": 14.4}}, "ground_state": {"method": "r²SCAN", "program": "our DFT code", "energy_above_hull_meV_per_atom": 4, "magnetic_order": "antiferromagnetic"}, "run_times": {"this_property": ["Our DFT code, r²SCAN single point with Bader charges (10 atoms, 576 k-points, spin-polarised): 14 s on 16 vCPUs (AMD EPYC)."]}}